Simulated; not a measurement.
{"material": "amorphous SiO₂/largely crystalline HfO₂ with an oxide layer of 50% Ce and 50% Y", "family": "dipole layers between amorphous silica and largely crystalline hafnia", "design": {"dopant": "Y", "codopant": "Ce", "share": 50}, "added_cations_1e14_per_cm2": {"Ce": 3.63, "Y": 3.63}, "method": "Learned potentials made this structure. NEP89 quenched the two films, and PET-MAD relaxed them, and then, with every mass set to 25 u, melted the middle of the stack at 5000 K, held it at 3200 K for 4.5 ps, cooled it to 1400 K in 9 ps and then to 100 K, and relaxed it. r²SCAN at 500 eV (PAW, Γ point, dipole correction) then relaxed it for up to 12 steps, towards 0.12 eV/Å. Atoms tagged 0 stayed where the potentials put them, and those tagged 2 moved as one body. The undoped stacks' and crystalline oxides' values were calculated beforehand in the DFT code, with the same PAW files. A threshold shift is the vacuum step of a blank, which is the same stack with a layer of HfO₂, less this stack's.", "check_against_measurements": "This method missed its check: for six elements, differences between mean shifts were 0.32 V off, where 0.25 was allowed and predicting no change gives 0.44. That supports a large change's direction, and not its size. The other quantities are unchecked. No measured shift was compared for Ce. Measured with Y alone, in other stacks: −0.14 V for 0.1 nm of its oxide, and −0.22 V for 0.7 nm (Zheng et al., IEEE Transactions on Electron Devices, 2022).", "limits": "There is no silicon channel, gate metal or fixed charge, and the layer was put at the interface by hand. The potentials have no explicit long-range electrostatics. PET-MAD's energies favour large dipoles more than r²SCAN's do, so it probably exaggerates differences between layers. The slab's free faces can set its gap. The melt's height is fixed by an assumed volume for each oxide, which the added thickness mostly repeats.", "note": "This is one small glass. Its step scatters from glass to glass by 0.6 to 1.2 V, depending on the layer, so only the mean of many is a prediction. A state's shares are as the DFT code divides it among the atoms, and another division would give other shares.", "zero_of_the_shifts": "The blank only adds HfO₂ to HfO₂, which should shift nothing, yet its vacuum step lies 0.26 ± 0.05 V from that of the stack with no layer, for an unknown cause. So the zero of these shifts is unsure by about that much, and those from the blank were mostly more negative than the measured ones.", "threshold_shift_of_all_cells_V": {"mean": -0.413, "standard_error": 0.062, "cells": 125, "mean_from_the_stack_with_no_layer": -0.145}, "r2SCAN": {"vacuum_step_hafnia_less_silica_eV": -1.371, "slab_gap_eV": 1.098, "highest_filled_state_shares": {"Si": 0.0, "O": 0.95, "Hf": 0.03, "Y": 0.01, "Ce": 0.01}, "lowest_empty_state_shares": {"Si": 0.0, "O": 0.03, "Hf": 0.0, "Y": 0.0, "Ce": 0.97}, "threshold_shift_V": -0.108, "largest_force_left_eV_per_angstrom": 0.156, "dopants": {"Ce": {"effective_coordination_number": 4.7, "oxygen_bond_angstrom": 2.222, "share_of_its_oxygens_on_Si": 0.37, "share_of_its_oxygens_on_Hf": 0.53}, "Y": {"effective_coordination_number": 5.54, "oxygen_bond_angstrom": 2.26, "share_of_its_oxygens_on_Si": 0.2, "share_of_its_oxygens_on_Hf": 0.8}}, "Si_O_Si_bridges": 44, "oxygens_on_one_Si": 8, "O_O_bonds": 0}, "structure_from_the_learned_potentials": {"cell_angstrom": [10.5, 10.5, 30.0], "elements": "Si O Si O O O O O O Si O O Si O O O Si O O O Si O O O Si O O O O O Si O Si Si Si Si Si Si O O O O O Si Si O O O Si O O Si O Si Si O O Si O Si O O O O Si O O O O O Si O O Hf O O O O O O O O Hf Hf O Hf O O Hf O O O O O O O O O Hf Hf Hf Hf Hf Hf Hf O Hf O O O O O Hf Hf Hf Hf O O O Hf O O O Hf O O O Hf O O O O O Hf Hf O O O O Hf O Hf O O O O Y O O O O O Y Ce O O Ce Y O O Ce O O Y Ce O", "tags": "0010100110000100011111110000010100001110001101101101011001100100011011102112212211121121212121122212121112211112112122112222112222121221121212211111111111111111111111", "positions_angstrom": [[4.132, 8.754, 6.187], [2.688, 8.373, 5.485], [7.874, 9.789, 12.252], [7.721, 10.191, 6.548], [8.548, 8.317, 12.18], [3.812, 10.216, 6.795], [1.936, 1.716, 6.305], [3.97, 2.811, 10.421], [9.541, 6.978, 14.69], [5.612, 3.394, 6.899], [0.353, 2.418, 8.395], [10.269, 0.332, 6.901], [8.254, 7.881, 8.722], [9.26, 2.804, 10.575], [8.756, 3.938, 8.157], [3.432, 5.638, 8.605], [9.342, 2.672, 8.988], [1.962, 1.302, 11.119], [1.083, 6.064, 13.094], [5.224, 5.117, 10.395], [2.361, 4.957, 13.082], [5.621, 3.488, 13.734], [7.901, 2.352, 12.955], [1.47, 6.996, 10.394], [0.407, 1.832, 6.857], [3.043, 1.366, 8.575], [9.001, 9.326, 8.705], [4.945, 4.82, 6.475], [0.233, 7.231, 5.806], [2.152, 1.609, 13.876], [9.237, 6.753, 6.245], [3.933, 7.382, 10.33], [8.638, 3.799, 6.53], [2.546, 6.866, 9.23], [3.883, 5.871, 7.05], [1.753, 7.31, 6.332], [9.961, 5.815, 13.645], [6.296, 2.52, 12.672], [6.431, 2.982, 11.085], [9.83, 2.774, 6.03], [2.514, 5.866, 6.155], [5.71, 3.415, 8.503], [10.499, 2.15, 12.72], [1.601, 2.168, 12.464], [7.04, 8.724, 6.329], [0.372, 8.738, 16.844], [2.002, 3.72, 12.1], [8.46, 1.379, 8.511], [5.346, 3.562, 10.065], [8.922, 0.363, 11.629], [4.424, 7.41, 7.075], [7.888, 6.942, 11.677], [5.634, 8.903, 5.525], [4.822, 6.338, 11.315], [9.101, 1.939, 11.96], [9.16, 6.843, 7.868], [8.917, 5.226, 5.817], [3.272, 1.39, 10.156], [7.963, 7.054, 10.064], [3.354, 1.25, 7.006], [6.888, 8.104, 7.85], [8.847, 5.826, 12.398], [7.098, 3.296, 6.234], [4.581, 2.198, 6.495], [8.854, 0.055, 7.661], [4.47, 10.255, 15.35], [4.366, 9.104, 12.672], [1.863, 7.658, 7.952], [6.243, 6.81, 12.008], [3.605, 5.943, 12.43], [5.129, 10.26, 11.813], [8.114, 7.74, 5.582], [9.158, 1.619, 24.461], [4.126, 0.419, 17.097], [7.952, 5.174, 20.869], [6.348, 1.616, 24.511], [9.158, 5.121, 24.458], [5.36, 8.652, 20.607], [1.418, 3.368, 22.699], [3.914, 8.617, 24.462], [8.231, 6.682, 18.628], [10.442, 4.916, 20.164], [1.671, 8.709, 18.533], [10.453, 10.366, 24.087], [7.938, 3.523, 18.677], [3.942, 3.32, 20.441], [3.909, 1.624, 24.457], [5.408, 6.931, 18.703], [7.786, 1.618, 22.988], [5.419, 4.443, 19.788], [3.95, 6.867, 22.502], [2.926, 10.488, 18.863], [9.164, 8.619, 24.461], [5.392, 1.15, 12.61], [7.539, 8.304, 16.606], [3.906, 5.121, 24.462], [6.348, 5.117, 24.512], [3.943, 3.374, 22.502], [9.403, 7.411, 16.612], [5.203, 6.868, 24.088], [4.061, 7.024, 20.392], [2.537, 5.119, 22.986], [9.085, 3.435, 20.362], [9.346, 6.714, 20.361], [6.74, 5.201, 18.563], [6.669, 3.368, 22.698], [10.455, 6.868, 24.083], [3.047, 8.703, 16.965], [10.452, 5.722, 17.046], [7.976, 1.665, 20.861], [10.472, 0.953, 15.402], [9.195, 3.367, 22.504], [4.14, 6.786, 17.008], [1.494, 1.594, 18.942], [7.785, 5.118, 22.987], [4.231, 10.335, 20.411], [9.198, 10.366, 22.504], [1.099, 5.118, 24.509], [1.245, 9.135, 13.386], [9.316, 0.082, 20.332], [1.098, 1.617, 24.515], [6.355, 8.619, 24.513], [6.672, 10.367, 22.696], [5.198, 3.368, 24.085], [5.178, 2.125, 17.065], [2.708, 3.225, 18.908], [6.674, 6.869, 22.701], [5.206, 10.366, 24.086], [1.422, 10.368, 22.699], [3.948, 10.365, 22.505], [10.427, 1.933, 20.207], [9.198, 6.869, 22.501], [0.47, 2.982, 17.692], [2.541, 8.619, 22.988], [2.534, 1.618, 22.988], [5.184, 1.638, 20.329], [2.99, 5.187, 20.874], [1.424, 6.87, 22.694], [8.425, 8.617, 20.714], [10.449, 3.367, 24.088], [2.663, 1.557, 20.883], [7.79, 8.618, 22.989], [1.105, 8.616, 24.511], [2.822, 6.952, 18.786], [2.654, 4.329, 14.514], [4.153, 0.084, 10.533], [4.612, 3.807, 15.608], [0.322, 7.39, 19.275], [4.745, 7.116, 15.221], [2.771, 8.609, 20.777], [0.468, 10.204, 19.269], [2.23, 1.218, 16.792], [5.989, 8.826, 14.867], [1.574, 10.153, 15.248], [7.374, 9.981, 13.739], [8.136, 0.041, 18.778], [1.388, 5.107, 18.409], [6.954, 8.649, 18.823], [3.061, 5.145, 16.906], [6.564, 9.748, 11.24], [0.647, 2.919, 15.521], [10.053, 4.377, 14.367], [5.835, 5.128, 16.853], [6.681, 1.67, 18.761], [2.357, 8.123, 12.097], [5.446, 10.23, 18.481]]}, "structure_after_r2SCAN": {"cell_angstrom": [10.5, 10.5, 30.0], "elements": "Si O Si O O O O O O Si O O Si O O O Si O O O Si O O O Si O O O O O Si O Si Si Si Si Si Si O O O O O Si Si O O O Si O O Si O Si Si O O Si O Si O O O O Si O O O O O Si O O Hf O O O O O O O O Hf Hf O Hf O O Hf O O O O O O O O O Hf Hf Hf Hf Hf Hf Hf O Hf O O O O O Hf Hf Hf Hf O O O Hf O O O Hf O O O Hf O O O O O Hf Hf O O O O Hf O Hf O O O O Y O O O O O Y Ce O O Ce Y O O Ce O O Y Ce O", "tags": "0010100110000100011111110000010100001110001101101101011001100100011011102112212211121121212121122212121112211112112122112222112222121221121212211111111111111111111111", "positions_angstrom": [[4.132, 8.754, 6.187], [2.688, 8.373, 5.485], [7.885, 10.055, 12.148], [7.721, 10.191, 6.548], [8.507, 8.587, 11.92], [3.812, 10.216, 6.795], [1.936, 1.716, 6.305], [3.902, 3.016, 10.358], [9.527, 7.497, 14.632], [5.612, 3.394, 6.899], [0.353, 2.418, 8.395], [10.269, 0.332, 6.901], [8.254, 7.881, 8.722], [9.215, 2.959, 10.546], [8.756, 3.938, 8.157], [3.432, 5.638, 8.605], [9.342, 2.672, 8.988], [1.822, 1.651, 11.048], [1.072, 6.443, 13.097], [5.249, 5.262, 10.384], [2.314, 5.309, 13.04], [5.613, 3.85, 13.685], [7.857, 2.587, 12.964], [1.525, 7.05, 10.433], [0.407, 1.832, 6.857], [3.043, 1.366, 8.575], [9.001, 9.326, 8.705], [4.945, 4.82, 6.475], [0.233, 7.231, 5.806], [2.105, 1.914, 13.789], [9.237, 6.753, 6.245], [3.946, 7.507, 10.233], [8.638, 3.799, 6.53], [2.546, 6.866, 9.23], [3.883, 5.871, 7.05], [1.753, 7.31, 6.332], [9.955, 6.256, 13.677], [6.253, 2.786, 12.695], [6.376, 3.112, 11.081], [9.83, 2.774, 6.03], [2.514, 5.866, 6.155], [5.71, 3.415, 8.503], [10.442, 2.58, 12.732], [1.534, 2.516, 12.411], [7.04, 8.724, 6.329], [0.112, 9.366, 16.822], [1.956, 4.069, 12.068], [8.46, 1.379, 8.511], [5.324, 3.698, 10.038], [9.011, 0.614, 11.658], [4.424, 7.41, 7.075], [7.853, 7.152, 11.641], [5.634, 8.903, 5.525], [4.826, 6.509, 11.26], [9.075, 2.198, 11.98], [9.16, 6.843, 7.868], [8.917, 5.226, 5.817], [3.174, 1.605, 10.146], [7.931, 7.037, 10.038], [3.354, 1.25, 7.006], [6.888, 8.104, 7.85], [8.829, 6.141, 12.462], [7.098, 3.296, 6.234], [4.581, 2.198, 6.495], [8.854, 0.055, 7.661], [4.638, 10.844, 15.356], [4.472, 9.34, 12.688], [1.863, 7.658, 7.952], [6.214, 7.04, 11.969], [3.608, 6.204, 12.398], [5.126, 10.568, 11.839], [8.114, 7.74, 5.582], [8.971, 2.43, 24.363], [3.982, 1.101, 16.953], [7.733, 5.963, 20.726], [6.162, 2.427, 24.413], [8.972, 5.932, 24.361], [5.187, 9.44, 20.521], [1.232, 4.179, 22.602], [3.728, 9.428, 24.364], [8.151, 7.476, 18.534], [10.287, 5.693, 20.12], [1.473, 9.484, 18.448], [10.266, 11.177, 23.99], [7.896, 4.28, 18.538], [3.793, 4.045, 20.342], [3.722, 2.435, 24.359], [5.3, 7.551, 18.778], [7.6, 2.429, 22.89], [5.382, 4.758, 19.431], [3.764, 7.678, 22.404], [2.739, 11.227, 18.753], [8.978, 9.43, 24.364], [5.338, 1.422, 12.703], [7.289, 8.863, 16.524], [3.72, 5.932, 24.365], [6.161, 5.928, 24.414], [3.757, 4.186, 22.404], [9.186, 8.028, 16.527], [5.016, 7.679, 23.99], [3.866, 7.86, 20.312], [2.351, 5.93, 22.888], [8.939, 4.207, 20.271], [9.206, 7.504, 20.285], [6.678, 5.931, 18.528], [6.482, 4.179, 22.601], [10.269, 7.679, 23.986], [2.765, 9.531, 16.765], [10.287, 6.464, 17.12], [7.797, 2.481, 20.767], [10.343, 1.376, 15.292], [9.008, 4.178, 22.407], [4.079, 7.377, 16.969], [1.325, 2.324, 18.857], [7.599, 5.929, 22.89], [4.042, 11.108, 20.315], [9.011, 11.177, 22.406], [0.913, 5.93, 24.411], [1.333, 9.422, 13.241], [9.101, 0.88, 20.219], [0.912, 2.428, 24.417], [6.169, 9.43, 24.416], [6.486, 11.178, 22.598], [5.012, 4.179, 23.988], [4.963, 2.865, 16.956], [2.536, 3.967, 18.829], [6.487, 7.68, 22.603], [5.019, 11.177, 23.988], [1.236, 11.179, 22.602], [3.762, 11.176, 22.407], [10.261, 2.702, 20.106], [9.012, 7.68, 22.404], [0.366, 3.672, 17.573], [2.355, 9.43, 22.89], [2.348, 2.43, 22.891], [5.012, 2.354, 20.349], [2.941, 5.974, 20.71], [1.238, 7.681, 22.596], [8.238, 9.412, 20.606], [10.262, 4.178, 23.99], [2.481, 2.336, 20.776], [7.604, 9.429, 22.891], [0.919, 9.428, 24.413], [2.725, 7.78, 18.612], [2.616, 4.698, 14.48], [3.997, 0.308, 10.676], [4.621, 4.496, 15.518], [0.28, 8.161, 19.38], [4.463, 7.655, 15.122], [2.58, 9.418, 20.688], [0.252, 10.971, 19.147], [2.062, 1.839, 16.618], [5.876, 9.268, 14.758], [1.378, 10.557, 15.18], [7.442, 10.179, 13.653], [7.911, 0.849, 18.689], [1.284, 5.848, 18.384], [6.773, 9.431, 18.738], [2.98, 5.807, 16.855], [6.554, 10.175, 11.167], [0.655, 3.339, 15.465], [10.017, 4.864, 14.468], [5.774, 5.914, 16.785], [6.432, 2.535, 18.713], [2.423, 8.432, 12.003], [5.245, 11.015, 18.429]]}, "run_times": ["melt and quench of 2 cells with the learned potential PET-MAD, 64 runs (166 atoms): 2,122 to 6,489 s each on 4 vCPUs (AMD EPYC, Intel Xeon).", "r²SCAN relaxation, 128 runs (166 atoms): 437 to 18,633 s each on 16 vCPUs (AMD EPYC, Intel Xeon).", "HSE06 single point, 4 runs (166 atoms): 492 to 839 s each on 16 vCPUs (AMD EPYC)."]}